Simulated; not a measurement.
{"formula": "CsBF4", "space_group": "Pnma", "property": "point defect", "of": {"defect": "Sm on Cs's site"}, "method": {"name": "r²SCAN supercell at one k-point, searched from several starting structures in PBEsol, corrected for its size, and set against HSE06's band edges, with the 4f electrons of Sm held in the core, as many as Sm³⁺ has", "program": "VASP 6.6.1, with our DFT code for the band edges and the permittivity, and pydefect 0.10.1 for the correction", "known_error": "This sort of defect wasn't checked systematically, but donors' levels deeper than 0.1 eV were 0.4 eV from measured ones on average, and anion vacancies' 0.6 eV; any level at which the 4f shell of Sm gains or loses an electron is missing, and so is any charge that needs one; formation energies were 0.5 eV off for Schottky and Frenkel pairs, nearly all in halides, and a like calculation of neutral oxygen vacancies was 0.8 eV off."}, "notes": ["Charges from +2 to −2 were calculated, in a supercell of 48 atoms whose images lie 9.5 Å apart. There, at one mean-value k-point, away from Γ, VASP relaxed 17 defect structures with PBEsol, and then, with r²SCAN, the best at each charge that the defect held. A relaxation stops, often at its first step in the second functional, once it is predicted to gain under 4 meV more in the first or 8 meV in the second, and that gain is counted. One that runs out of steps may have up to 50 meV left. The size correction (after Kumagai and Oba) uses a static permittivity of 4.2 to 5.4 by axis.", "Only the nearest neighbours are listed, so longer bonds may be left out.", "The remaining notes are on the crystal's structure and ground state.", "The gap of a halide in r²SCAN is typically 25 to 35% too narrow, by our tests."], "caution": "Some of these results are doubtful; see the notes after them.", "structure": {"cell": {"a": 9.73, "b": 5.702, "c": 7.653}, "sites": [["Cs", "4c", 0.1967, 0.25, 0.1559], ["B", "4c", 0.0406, 0.25, 0.7047], ["F", "4c", 0.1237, 0.25, 0.556], ["F", "4c", 0.4013, 0.25, 0.8405], ["F", "8d", 0.0693, 0.0494, 0.806]], "relaxed_in": "r²SCAN", "starting_structure": "a measured one from the Crystallography Open Database"}, "values": {"stable_charges": null, "transition_levels": null, "formation_energy_with_fermi_level_at_valence_band_top_eV": null, "formation_energy_with_fermi_level_in_mid_gap_eV": null}, "ground_state": {"method": "r²SCAN", "program": "our DFT code", "energy_above_hull_meV_per_atom": 0, "magnetic_order": "none"}, "notes_on_the_results": {"notes": ["The band edges are HSE06's, by our DFT code, 10.0 eV apart. Aligned by the mean electrostatic potential, HSE06's valence-band top lies 1.15 eV below r²SCAN's, and its conduction-band bottom 0.16 eV above r²SCAN's, whose gap is 8.74 eV with the supercell's settings. Unless it is said below, a deep level stays put while those edges move, so its depth changes by that edge's shift.", "The defect's levels aren't settled, since at a charge of +2 and −2 the whole cell rearranged. Started from the same rearrangement, the perfect supercell gains nothing that matters in PBEsol, so the rearrangement is the defect's own, and reaches too far for this cell.", "The study goes on without counting those runs of the defect, so none of the numbers below is settled. That leaves no calculated state at a charge of +2 and −2, though one there may be stable. It may lie far lower, so any formation energy below may be far too high, and any charge beyond those that were calculated is a guess. As the Fermi level rises through the gap, the defect's charge goes from +1 to 0, then −1. (+1/0) lies 8.40 eV above the valence-band top and 1.64 eV below the conduction-band bottom. (0/−1) lies 9.46 eV above the valence-band top and 0.58 eV below the conduction-band bottom.", "At a charge of +1, with one unpaired electron and 93% of the atoms' spin on one Sm, it has 6 F at 2.29 to 2.50 Å, where Cs had 12 F at 3.07 to 3.43 Å (of which 6 F are now 3.59 to 4.51 Å away), and lies 1.2 Å off the site, and 2 F atoms have moved 1.0 to 1.1 Å off their sites. At a charge of 0, it has 6 F at 2.31 to 2.73 Å, where Cs had 12 F at 3.07 to 3.43 Å (of which 6 F are now 3.98 to 4.97 Å away), and lies 1.4 Å off the site, and 4 F atoms have moved 0.7 to 0.8 Å off their sites. At a charge of −1, with one unpaired electron and 89% of the atoms' spin on one Sm, it has 5 F at 2.47 to 3.55 Å, where Cs had 12 F at 3.07 to 3.43 Å (of which 7 F are now 3.56 to 4.62 Å away), and lies 1.1 Å off the site, and one F atom has moved 1.3 Å away from the defect's site.", "Formation energy, not settled: 3.13 eV with the Fermi level in mid-gap (−1.89 eV at the valence-band top and 5.94 eV at the conduction-band bottom), under the conditions of growth that favour the defect most, with chemical potentials, counted from the elements at 0 K, of −5.97 eV for Sm and −3.58 eV for Cs, in equilibrium with elemental B, solid BF₃ from the Materials Project and solid SmF₃ from the Materials Project. Where the energy is below zero, the defect would form until it had moved the Fermi level. The competing phases have Sm only as trivalent, so a real phase with another valence could raise the defect's least cost.", "At a charge of 0 the defect can capture a hole from the valence-band top, which frees 8.40 eV. Its luminescence isn't settled, since its levels aren't, so these numbers are only for information. The atoms then move, by 7.5 amu^½ Å in mass-weighted distance, and give 1.03 eV to phonons, so the emission peaks at 7.37 eV. Of that relaxation, 0.59 eV is the correction for the cell's size, mostly for the ions' polarisation beyond it. The motion and its forces are only those within the cell. By the forces that set off that motion, the phonons' mean energy is 57 meV, and so the Huang–Rhys factor is 18. That makes the band 0.57 eV wide at half its height in the cold, and 0.64 eV at 300 K. The two states' parabolas cross 13.2 eV up, which is the classical barrier to capture without light. Any error in HSE06's gap passes into these energies.", "At a charge of +2, 0 and −2 at least one starting structure didn't settle, or rearranged the whole cell, and is left out. The 4f electrons of Sm are held in the core, so any band edge, level or trapping that they would bring is left out.", "These further numbers aren't settled. States at a charge of +2 and −2 aren't counted, since the whole cell rearranged. If they are counted, then by r²SCAN's own states, at +2, +1, 0, −1 and −2, (+2/+1) lies 2.32 eV below the conduction-band bottom, and the uncounted state at a charge of −2 misses being stable by 0.87 eV. The formation energy in mid-gap is then 0.43 eV, under the conditions of growth that favour the defect most.", "The remaining notes are on the crystal's structure and ground state.", "Learned potentials relaxed some other structures of this formula and put them higher, and DFT didn't calculate them, so one may still be lower."]}, "run_times": {"this_property": ["Our DFT code, r²SCAN single point (24 atoms, 24 k-points): 24 s on 4 vCPUs (Intel Xeon).", "Our DFT code, HSE06 single point (24 atoms, 18 k-points): 45 s on 16 vCPUs (AMD EPYC).", "Our DFT code, r²SCAN single point with band energies (24 atoms, 54 k-points, bands at 4 k-points): 34 s on 4 vCPUs (Intel Xeon).", "Our DFT code, r²SCAN DFPT Γ-point phonons, permittivity and Born charges with their ground state (24 atoms, 24 k-points, further k-points of its own for the field's response): 32 s on 16 vCPUs (AMD EPYC).", "pydefect, finite-size charge corrections, 19 runs: 2 s each on 4 vCPUs (AMD EPYC), summing to 38 s.", "Its runs, timed or not, include those on the perfect crystal, and any on an element, but not those behind its hull of competing phases."]}}